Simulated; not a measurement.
{"formula": "CoSbO2I", "space_group": "P2_1/m", "property": "relaxed structure and formation energy", "method": {"name": "r²SCAN+U+rVV10 (U = 2.3 eV on Co)", "program": "our DFT code", "known_error": "On oxides and halides with a U in our tests, it missed measured formation enthalpies by 0.03 eV per atom and volumes by 2% on average. Its competing phases and elements may have used any of our builds. Put on one zero, their energies agreed within 0.13 meV per atom in nine of ten, but about one magnetic run in fifty ended in another state."}, "notes": ["The values with spin–orbit coupling rest on a further run, with no atom moved and the spins started along c. All the others leave it out. In our tests on six compounds, our DFT code and VASP differed by 0.01 eV per atom on average in the coupling's effect on the formation energy.", "The hull is built from a list of measured and predicted phases of these elements, in the same method. Most of those were relaxed by a learned potential and then loosely by DFT, which in a few left the potential's cell as it was.", "The energies of the metals with a U, and of O₂, F₂ and Cl₂, each have a shift that is fitted to measured formation enthalpies.", "A label such as O1 counts that element's sites, in the structure's order.", "Our list of phases has no other structure of this formula, so none was compared.", "Its gap is called direct or indirect in the zone of the magnetic cell, which is twice as large as the crystal's primitive cell and folds its bands.", "In our tests on oxides, the gap in r²SCAN with a U missed measured ones by 0.5 eV on average, and was about as often too wide as too narrow.", "With spin–orbit coupling a gap in r²SCAN+U+rVV10 is usually too narrow, so it needn't be nearer the real one than the gap without.", "r²SCAN+U+rVV10 can choose the wrong magnetic order, or give one to a crystal that really has none."], "caution": "Some of these results are doubtful; see the notes after them.", "values": {"formation_energy_eV_per_atom": -1.039, "energy_above_hull_meV_per_atom": 74, "band_gap_eV": 2.01, "gap_is_direct": true, "least_direct_gap_eV": 2.01, "density_g_per_cm3": 5.57, "volume_Å3_per_atom": 20.24, "magnetic_order": "antiferromagnetic", "kind_of_order_is_decided_in_this_method": true, "net_moment_μB_per_formula_unit": 0.0, "formation_energy_with_spin_orbit_eV_per_atom": -1.027, "band_gap_with_spin_orbit_eV": 1.8, "dimensions_of_bonding": 2, "is_polar": false, "nearest_neighbours_Å": {"Co–O": 2.02, "Sb–O": 2.05, "Co–I": 2.61}, "neighbours": {"Co": "4 O (1 at 2.02, 2 at 2.12 and 1 at 2.17 Å) and 1 I at 2.61 Å [CoO₄I square pyramid]", "Sb": "4 O (1 at 2.05, 1 at 2.12 and 2 at 2.19 Å), 2 Co at 3.27 Å, 3 I (1 at 3.40 and 2 at 3.54 Å) and 2 Sb at 3.50 Å", "O1": "3 Co (1 at 2.02 and 2 at 2.12 Å) and 1 Sb at 2.05 Å", "O2": "3 Sb (1 at 2.12 and 2 at 2.19 Å) and 1 Co at 2.17 Å", "I": "1 Co at 2.61 Å and 3 Sb (1 at 3.40 and 2 at 3.54 Å)"}, "shortest_distances_of_other_pairs_Å": {"Co–Co": 2.94}, "lowest_mixture_of_other_formulas": [{"formula": "CoSb2O3I2", "space_group": "P-1", "share_of_atoms": 0.8, "formation_energy_eV_per_atom": -1.088, "structure_is_from": "OQMD"}, {"formula": "CoO", "space_group": "Fm-3m", "share_of_atoms": 0.2, "formation_energy_eV_per_atom": -1.216, "structure_is_from": "the Materials Project"}], "energy_above_that_mixture_meV_per_atom": 74}, "structure": {"cell": {"a": 7.016, "b": 3.984, "c": 7.241, "beta": 91.08}, "sites": [["Co", "2e", 0.0834, 0.25, 0.1274], ["Sb", "2e", 0.1687, 0.25, 0.6163], ["O", "2e", 0.0162, 0.25, 0.8549], ["O", "2e", 0.9599, 0.25, 0.4003], ["I", "2e", 0.4412, 0.25, 0.2326]], "relaxed_in": "r²SCAN+U+rVV10 (U = 2.3 eV on Co)", "before_relaxation": {"source": "a guess, made by putting other elements into a known structure and scaling its cell", "space_group": "P2_1/m", "cell": {"a": 6.631, "b": 4.185, "c": 7.322, "beta": 91.82}, "sites": [["Co", "2e", 0.0708, 0.25, 0.1354], ["Sb", "2e", 0.1894, 0.25, 0.6165], ["O", "2e", 0.0178, 0.25, 0.8549], ["O", "2e", 0.9486, 0.25, 0.3998], ["I", "2e", 0.4408, 0.25, 0.2199]]}}, "notes_on_the_results": {"notes": ["DFT reaches this structure both by itself and after a learned potential has taken the relaxation's first steps. No distortion of lower symmetry was looked for, except any that an order of spins or orbitals brings, so the crystal may be unstable against one.", "Through its 4 O and 1 I, Co shares edges with 2 Co and 3 Sb, and corners with 2 Co (Co–O–Co 141°) and 3 Sb. Through its 4 O and 3 I, Sb shares edges with 3 Co and 6 Sb, and corners with 3 Co.", "The strongest bonds, judged by their lengths, form layers, and the shortest contact between those is Sb–I at 3.54 Å.", "The formation energy is relative to Co's fitted energy, rhombohedral Sb, O₂'s fitted energy and solid I₂.", "Occupations of the d shells' natural orbitals, out of 1 for each spin, with U = 2.3 eV on Co: Co, majority 1.00 × 3, 0.99 × 2 and minority 0.99 × 2, 0.12, 0.11, 0.07.", "The electrons with a U may settle in several states, and this is the lowest that a search found in this cell."]}, "run_times": {"relaxation_and_ground_state": ["The learned potential PET-OMat, first guess at the structure, which DFT may not use (10 atoms): 15 s on 4 vCPUs (Intel Xeon).", "Our DFT code, r²SCAN+U+rVV10 single point, 2 runs (10 atoms, 48 k-points, spin-polarised): 83 s to 4.8 min each on 4 vCPUs (Intel Xeon).", "Our DFT code, r²SCAN+U+rVV10 search for the lowest filling of the orbitals, 3 runs (spin-polarised, light settings): from 4.2 min (10 atoms, 12 k-points) to 9.5 min (10 atoms, 18 k-points) on 4 vCPUs (Intel Xeon), summing to 21 min.", "Our DFT code, r²SCAN+U+rVV10 single point, 18 runs: from 10 s (10 atoms, 36 k-points, light settings) to 69 s (20 atoms, 18 k-points, spin-polarised, light settings) on 4 vCPUs (Intel Xeon), summing to 14 min.", "Our DFT code, r²SCAN+U+rVV10 single point, 6 runs (20 atoms, spin-polarised, light settings): from 15 s (16 k-points) to 21 s (18 k-points) on 16 vCPUs (Intel Xeon), summing to 1.9 min.", "Our DFT code, r²SCAN+U+rVV10 relaxation, 5 runs (spin-polarised): from 23 s (10 atoms, 32 k-points, 7 steps) to 2.8 min (20 atoms, 96 k-points, 5 steps) on 16 vCPUs (Intel Xeon), summing to 8.9 min.", "Our DFT code, r²SCAN+U+rVV10 single point with band energies, 3 runs (20 atoms, spin-polarised): from 17 s (3×3×3 k-mesh, bands at 12 k-points) to 1.7 min (96 k-points, bands at 125 k-points) on 16 vCPUs (Intel Xeon), summing to 2.9 min.", "Our DFT code, r²SCAN+U+rVV10+SOC single point with band energies, 2 runs (20 atoms, 3×3×3 k-mesh): 83 s (with a search for the band edges over many further k-points) and 95 s (bands at 12 k-points) on 16 vCPUs (Intel Xeon).", "Together these used 7.2 vCPU-hours."]}}